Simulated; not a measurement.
{"formula": "RbBeF3", "space_group": "P2_12_12_1", "property": "second-order optical susceptibility", "method": {"name": "r²SCAN perturbation theory to third order, for the electrons at low frequency with the ions held", "program": "The DFT code, with our own scripts for the figures over directions", "known_error": "In our tests on 17 crystals with gaps over 1.5 eV in r²SCAN, a main entry was typically 15% from the one measured with infrared light and at worst 3 times it, in NaNO₂, and small entries were far rougher."}, "notes": ["The response has local fields but no excitons, and keeps r²SCAN's own gap, which is about 7.8 eV on its k-mesh, though a mesh can miss the band edges.", "d is half of χ⁽²⁾, in Voigt's notation with x, y and z along a, b and c. Symmetry, and Kleinman's at low frequency, gives the entries that aren't listed, and all change sign in the inverted crystal.", "A powder's d is Kurtz and Perry's root mean square over orientations, which ignores phase matching. The largest d is a size, without its sign.", "Miller's ratio is the powder's d over the cube of the mean linear susceptibility.", "The remaining notes are on the crystal's structure and ground state.", "The gap of a halide in r²SCAN is typically 25 to 35% too narrow, by our tests."], "caution": "Some of these results are doubtful; see the notes after them.", "values": {"powder_d_pm_per_V": 0.01, "largest_d_with_pump_and_harmonic_polarised_alike_pm_per_V": 0.02, "light_polarised_for_that_d": "at θ = 55° from z and φ = 45° from x", "d_pm_per_V": {"d14": -0.01}, "refractive_indices_for_light_polarised": {"along a": 1.361, "along b": 1.359, "along c": 1.356}, "miller_ratio_pm_per_V": 0.021}, "measured": ["Measured on RbBeF3 (phase not stated): refractive index 1.338 (at 589 nm)."], "structure": {"cell": {"a": 4.612, "b": 5.71, "c": 12.288}, "sites": [["Rb", "4a", 0.2285, 0.1934, 0.3577], ["Be", "4a", 0.1679, 0.7869, 0.57], ["F", "4a", 0.1705, 0.2761, 0.9593], ["F", "4a", 0.2312, 0.6016, 0.6546], ["F", "4a", 0.237, 0.0366, 0.6018]], "relaxed_in": "r²SCAN", "starting_structure": "a calculated one from the Materials Cloud three-dimensional crystals database, as copied in the data set Massive Atomic Diversity"}, "ground_state": {"method": "r²SCAN", "program": "dft", "energy_above_hull_meV_per_atom": 0, "magnetic_order": "none"}, "notes_on_the_results": {"notes": ["A polar vibration, at 20 cm⁻¹, is too near zero to tell whether the crystal would distort."]}, "run_times": {"this_property": ["r²SCAN DFPT Raman tensors and χ⁽²⁾ with their ground state (20 atoms, 24 k-points, 40-point k-mesh for the density and further k-points of its own for the field's response): 33 s on 16 vCPUs (AMD EPYC)."]}}